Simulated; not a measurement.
{"formula": "ZnInGaO4", "crystal": "ordered InGaZnO4", "space_group": "R3m", "property": "how much a point defect lowers the lattice thermal conductivity", "of": {"defect": "Mg between the atoms", "charge": 2, "unpaired_electrons": 0, "masses_amu": {"Mg": 24.3}, "1e20_per_cm3_as_percent_of_the_atoms": 0.12}, "series": ["Defects between the atoms in ordered InGaZnO4, at a charge of +2, as scatterers of heat", "Mg between the atoms in ordered InGaZnO4, at each charge, as a scatterer of heat", "Mg between the atoms in different crystals, at a charge of +2, as a scatterer of heat"], "method": {"programs": "VASP 6.6.1 for the forces, phono3py 4.13 for three-phonon scattering and the Boltzmann equation, FourPhonon 1.3 for four-phonon scattering, and our own scripts for the sum over the three lowest branches, isotope scattering (by Tamura's formula), relaxations, force constants and T-matrix", "steps": ["The defect's spin and starting structure were taken from a separate search of ours in VASP, among several structures. By that search's energies in r²SCAN, set against HSE06's band edges, this is its stable charge for Fermi levels from 0 to 2.92 eV above the valence-band top, in a gap of 3.03 eV.", "It was relaxed in r²SCAN in supercells of 63 and 175 sites, and from r²SCAN's structure in HSE06 and in PBEsol in 63, each at that method's own lattice constants, in a uniform background charge. Its distances and stretching constants are given for the large supercell in r²SCAN, and for the small one in the other two.", "In each of those, force constants were calculated for the guest and its first neighbours, and for any far-moved or spin-bearing atoms and their neighbours, by moves of ±0.02 Å, with symmetry used for equivalent atoms. HSE06 and PBEsol take the change from the small supercell to the large one from r²SCAN. Further out, to about 9 Å, the change in the force constants comes from the defect's strain and the pure crystal's third-order constants.", "Each phonon's rate of scattering is the T-matrix's, which holds to all orders for one defect in an endless crystal (after Mingo and others, 2010). It's averaged over the defect's orientations, multiplied by the concentration, and added to the phonon's other rates. A rate that is given for a frequency is a weighted mean over the phonons within about 12% of it, each scaled to it as the fourth power (or within about 20% and as the square, for the pure crystal's). So near a sharp resonance it can be far from the rate at that very frequency. Mass and bonds interfere, so their separate parts don't add up to the whole. A resonance here is a frequency at which one scattering channel's phase shift rises through an odd multiple of π/2, where that channel scatters as strongly as it can. It may be sharp or very broad, and is counted only if the shift goes on by at least 0.1π before it falls back. The shifts are found with the crystal's spectrum smoothed over about 0.2% of its highest frequency, so a resonance that needs a sharper feature of that spectrum, such as a flat band's edge, isn't counted. In 200 tests on coarser grids of frequencies and wavevectors, 96% gave the same result within 3%. In the others the lowest resonance moved by up to 60%, or was found on only one grid.", "The pure crystal was relaxed in each method, at 0 K and with no thermal expansion. HSE06's was relaxed in r²SCAN with the hybrid's change in the forces and stress added, as found in a supercell of 63 atoms.", "Its harmonic force constants come from moving each atom by ±0.02 Å, in r²SCAN in a supercell of 224 atoms. HSE06's and PBEsol's are those, plus the method's own difference from r²SCAN in 63 atoms. Each supercell has one k-point, away from Γ, and a cutoff of 420 eV. The dipoles' long-range part has VASP's Born charges in PBEsol, and the electronic permittivity in r²SCAN from our DFT code. It's multiplied by 1.07 in HSE06 and 0.89 in PBEsol, as fitted to their distant force constants.", "Its third- and fourth-order constants were fitted to the forces in small, randomly shaken supercells, in r²SCAN and in PBEsol. HSE06 has no fit of its own. It takes r²SCAN's, with the third order multiplied by 0.97, the ratio of the two methods' cubic forces in one shaken supercell.", "The conductivity is the lattice's alone, with three-phonon, four-phonon and natural isotope scattering, and is a mean over directions unless one is named. Relaxation times were summed over a mesh of 4,761 wavevectors, except in the three lowest branches, which our own script summed over 6,000 distinct ones that crowd towards Γ. There the three- and four-phonon rates are interpolated, with the three-phonon ones near Γ calculated on meshes two and four times as fine. For longer waves than were calculated, both are taken to fall as the square of the frequency. What the full solution of the Boltzmann equation adds to the relaxation times' result was taken from a mesh of 729 wavevectors, and the tunnelling between branches was added."], "known_error": "This method missed our pass mark against measurements at 300 K. For 11 impurities that give few free carriers, r²SCAN's added thermal resistivity is typically off by a factor of 1.6, either way, where the mark was 1.5. The worst three are off by 2.5 to 3, and the conductivity itself typically by 22%. Of 21 pairs of their samples that differ clearly, 15 are in the right order. A twelfth impurity gave no result. No oxide or interstitial is in that check. It's much worse for dopants that give free carriers. For five in Si, 3C-SiC and GaN, the measured added resistivity is typically four times r²SCAN's, and can be far more, probably because the carriers' own scattering is left out. So these values aren't those of a crystal with that many free carriers. The change in the force constants is cut off beyond the nearest atoms, in every method alike. Against r²SCAN's own forces for a frozen sound wave, on ten dopants, that put the bonds' part of the scattering off by about 10% in the middle of the acoustic band, and by a typical factor of 1.5 (2.7 at worst) at the lowest frequencies tested, either way. Against published calculations of 12 defects, r²SCAN's added resistivity is within 40% for nine. For three shallow dopants it's about two to four times smaller than theirs, which we haven't explained."}, "results": {"r²SCAN": {"mean_conductivity_at_300_K_without_free_carriers_W_per_m_K": {"pure": 24.6, "1e17 per cm³": 24.6, "1e18 per cm³": 24.5, "1e19 per cm³": 23.6, "1e20 per cm³": 19.2, "1e21 per cm³": 11.3}, "defects_per_cm3_that_lower_it_by": {"a tenth": 3e+19, "half": 7.4e+20}, "with_1e20_defects_per_cm3": {"fall_at_300_K_percent": 22, "added_thermal_resistivity_at_300_K_m_K_per_kW": 11, "conductivity_at_300_K_with_part_of_the_scattering_W_per_m_K": {"the change of the bonds alone, as if the guest had no mass": 19.2}, "other_conductivities_W_per_m_K": {"across c, at 300 K": {"pure": 27.8, "with_defects": 21.1}, "along c, at 300 K": {"pure": 18.2, "with_defects": 15.6}, "at 200 K": {"pure": 43.5, "with_defects": 30.7}, "at 400 K": {"pure": 17.2, "with_defects": 14.2}, "at 600 K": {"pure": 10.6, "with_defects": 9.31}, "with boundaries that limit free paths to 20 nm, at 300 K": {"pure": 5.76, "with_defects": 4.53}, "with boundaries that limit free paths to 100 nm, at 300 K": {"pure": 10.4, "with_defects": 7.45}, "with boundaries that limit free paths to 1000 nm, at 300 K": {"pure": 17.0, "with_defects": 12.2}}, "below_which_half_of_the_heat_is_carried_by_relaxation_times_at_300_K": {"frequency_THz": {"pure": 1.7}, "free_path_nm": {"pure": 180}}, "mean_scattering_rates_of_phonons_at_300_K_per_ns": {"0.5 THz": {"by_the_defects": 0.035, "by_their_bonds_alone": 0.034, "in_the_pure_crystal": 1.8}, "1 THz": {"by_the_defects": 0.53, "by_their_bonds_alone": 0.52, "in_the_pure_crystal": 8.0}, "1.5 THz": {"in_the_pure_crystal": 21}, "2 THz": {"by_the_defects": 11, "by_their_bonds_alone": 11, "in_the_pure_crystal": 37}, "3 THz": {"by_the_defects": 110, "by_their_bonds_alone": 110, "in_the_pure_crystal": 130}, "4 THz": {"by_the_defects": 130, "by_their_bonds_alone": 140, "in_the_pure_crystal": 170}}}, "lowest_resonance": {"frequency_THz": 2.6}, "the_guest's_neighbours": [{"to": "3 O", "distance_Å": 2.06, "stretching_constant_eV_per_Å2": 2.7}, {"to": "3 O", "distance_Å": 2.22, "stretching_constant_eV_per_Å2": -0.2}, {"to": "3 Zn", "distance_Å": 2.44, "stretching_constant_eV_per_Å2": 5.5}], "principal_stiffnesses_against_moving_that_atom_alone_eV_per_Å2": {"Mg": [9.5, 12.4, 12.4]}}, "HSE06": {"mean_conductivity_at_300_K_without_free_carriers_W_per_m_K": {"pure": 25.5, "1e17 per cm³": 25.5, "1e18 per cm³": 25.4, "1e19 per cm³": 24.5, "1e20 per cm³": 20.1, "1e21 per cm³": 12.0}, "defects_per_cm3_that_lower_it_by": {"a tenth": 3.2e+19, "half": 8e+20}, "with_1e20_defects_per_cm3": {"fall_at_300_K_percent": 21, "added_thermal_resistivity_at_300_K_m_K_per_kW": 11, "conductivity_at_300_K_with_part_of_the_scattering_W_per_m_K": {"the change of the bonds alone, as if the guest had no mass": 20.1}, "other_conductivities_W_per_m_K": {"across c, at 300 K": {"pure": 28.7, "with_defects": 21.9}, "along c, at 300 K": {"pure": 19.1, "with_defects": 16.3}, "at 200 K": {"pure": 44.8, "with_defects": 31.9}, "at 400 K": {"pure": 17.8, "with_defects": 14.7}, "at 600 K": {"pure": 11.0, "with_defects": 9.68}, "with boundaries that limit free paths to 20 nm, at 300 K": {"pure": 5.88, "with_defects": 4.66}, "with boundaries that limit free paths to 100 nm, at 300 K": {"pure": 10.7, "with_defects": 7.71}, "with boundaries that limit free paths to 1000 nm, at 300 K": {"pure": 17.4, "with_defects": 12.7}}, "below_which_half_of_the_heat_is_carried_by_relaxation_times_at_300_K": {"frequency_THz": {"pure": 1.7}, "free_path_nm": {"pure": 180}}, "mean_scattering_rates_of_phonons_at_300_K_per_ns": {"0.5 THz": {"by_the_defects": 0.028, "by_their_bonds_alone": 0.027, "in_the_pure_crystal": 1.7}, "1 THz": {"by_the_defects": 0.46, "by_their_bonds_alone": 0.44, "in_the_pure_crystal": 8.2}, "1.5 THz": {"by_the_defects": 3.1, "by_their_bonds_alone": 3.1, "in_the_pure_crystal": 20}, "2 THz": {"by_the_defects": 9.4, "by_their_bonds_alone": 9.3, "in_the_pure_crystal": 35}, "3 THz": {"by_the_defects": 98, "by_their_bonds_alone": 97, "in_the_pure_crystal": 120}, "4 THz": {"by_the_defects": 140, "by_their_bonds_alone": 140, "in_the_pure_crystal": 170}}}, "lowest_resonance": {"frequency_THz": 2.6}, "the_guest's_neighbours": [{"to": "1 O"}, {"to": "2 O"}, {"to": "3 O", "stretching_constant_eV_per_Å2": -0.9}, {"to": "3 Zn", "distance_Å": 2.43, "stretching_constant_eV_per_Å2": 5.9}], "principal_stiffnesses_against_moving_that_atom_alone_eV_per_Å2": {"Mg": [9.5, 12.5, 12.5]}}, "PBEsol": {"mean_conductivity_at_300_K_without_free_carriers_W_per_m_K": {"pure": 23.3, "1e17 per cm³": 23.3, "1e18 per cm³": 23.2, "1e19 per cm³": 22.4, "1e20 per cm³": 18.4, "1e21 per cm³": 10.9}, "defects_per_cm3_that_lower_it_by": {"a tenth": 3.2e+19, "half": 7.9e+20}, "with_1e20_defects_per_cm3": {"fall_at_300_K_percent": 21, "added_thermal_resistivity_at_300_K_m_K_per_kW": 12, "conductivity_at_300_K_with_part_of_the_scattering_W_per_m_K": {"the change of the bonds alone, as if the guest had no mass": 18.4}, "other_conductivities_W_per_m_K": {"across c, at 300 K": {"pure": 26.2, "with_defects": 20.1}, "along c, at 300 K": {"pure": 17.5, "with_defects": 15.0}, "at 200 K": {"pure": 41.0, "with_defects": 29.3}, "at 400 K": {"pure": 16.3, "with_defects": 13.5}, "at 600 K": {"pure": 10.2, "with_defects": 8.97}, "with boundaries that limit free paths to 20 nm, at 300 K": {"pure": 5.48, "with_defects": 4.32}, "with boundaries that limit free paths to 100 nm, at 300 K": {"pure": 9.81, "with_defects": 7.11}, "with boundaries that limit free paths to 1000 nm, at 300 K": {"pure": 16.0, "with_defects": 11.7}}, "below_which_half_of_the_heat_is_carried_by_relaxation_times_at_300_K": {"frequency_THz": {"pure": 1.6}, "free_path_nm": {"pure": 190}}, "mean_scattering_rates_of_phonons_at_300_K_per_ns": {"0.5 THz": {"by_the_defects": 0.036, "by_their_bonds_alone": 0.035, "in_the_pure_crystal": 1.9}, "1 THz": {"by_the_defects": 0.56, "by_their_bonds_alone": 0.55, "in_the_pure_crystal": 8.4}, "1.5 THz": {"by_the_defects": 3.6, "in_the_pure_crystal": 22}, "2 THz": {"by_the_defects": 12, "by_their_bonds_alone": 12, "in_the_pure_crystal": 40}, "3 THz": {"by_the_defects": 110, "by_their_bonds_alone": 110, "in_the_pure_crystal": 120}, "4 THz": {"by_the_defects": 110, "by_their_bonds_alone": 120, "in_the_pure_crystal": 190}}}, "lowest_resonance": {"frequency_THz": 2.5}, "the_guest's_neighbours": [{"to": "1 O"}, {"to": "2 O", "stretching_constant_eV_per_Å2": 3.0}, {"to": "3 O", "stretching_constant_eV_per_Å2": -0.5}, {"to": "3 Zn", "distance_Å": 2.43, "stretching_constant_eV_per_Å2": 5.6}], "principal_stiffnesses_against_moving_that_atom_alone_eV_per_Å2": {"Mg": [8.9, 11.9, 11.9]}}}, "structure": {"host": {"cell_in_Å": {"r²SCAN": {"a": 3.317, "c": 25.809}, "HSE06": {"a": 3.313, "c": 25.837}, "PBEsol": {"a": 3.317, "c": 25.791}}, "sites_in_r²SCAN": [["Zn", "3a", 0.0, 0.0, -0.0004], ["In", "3a", 0.0, 0.0, 0.2153], ["Ga", "3a", 0.0, 0.0, 0.4313], ["O", "3a", 0.0, 0.0, 0.0973], ["O", "3a", 0.0, 0.0, 0.3548], ["O", "3a", 0.0, 0.0, 0.507], ["O", "3a", 0.0, 0.0, 0.9232]], "starting_structure": "a calculated one from the Materials Project"}, "the_guest's_place_in_r²SCAN_as_fractions_of_the_cell": [0.334, 0.667, 0.3], "nearby_atoms_in_r²SCAN_in_Å_from_the_guest_with_x_along_a_and_y_in_the_plane_of_a_and_b": [["Mg", 0.0, 0.0, 0.0], ["O", 0.0, 1.79, -1.02], ["O", 1.55, -0.9, -1.02], ["O", -1.55, -0.89, -1.02], ["O", 1.54, 0.89, 1.32], ["O", -1.54, 0.89, 1.32], ["O", 0.0, -1.78, 1.32], ["Zn", 0.0, 2.23, 0.99], ["Zn", 1.93, -1.12, 0.99], ["Zn", -1.93, -1.12, 0.99], ["In", 1.7, 0.98, -2.28], ["In", -1.7, 0.98, -2.28], ["In", 0.0, -1.96, -2.28], ["O", 0.0, 0.0, -3.24]]}, "notes": {"on all the methods": ["These values are for this defect alone, spread at random, with no clusters or precipitates. The higher concentrations may be far more than the crystal can dissolve.", "A charged defect comes with free carriers or with other defects that balance its charge, and their own scattering is left out, as is any heat that carriers conduct. For a shallow dopant, the free carriers can scatter more than the dopant does.", "The charge's pull on the ions is included only within the supercell. In 16 tests in r²SCAN, carrying it on to 11 Å by Coulomb's law typically raised the added resistivity by about 10% (from −4 to +21%), so it's probably a little low here, unless other charges screen that pull. The rates at the lowest frequencies typically rose by half, and at most nearly threefold, while some others fell. In 56 more tests it moved the lowest resonance by over 10% in about a tenth, and at most by a factor of two.", "Spin–orbit coupling is left out.", "In r²SCAN, the added resistivity at 1e20 per cm³ changes by 0.13% without the finest mesh of wavevectors, by relaxation times.", "The real material's atoms are disordered, which scatters phonons strongly. This ordered model conducts much better, so a defect lowers its conductivity by a larger share.", "The pure crystal's own force constants and scattering rates were calculated once beforehand, in 1,491 core-hours, which the runs below leave out.", "VASP prints its BRMIX warning once in a charged cell's first, rough run, since that starts from neutral atoms' density. That one is harmless."]}, "run_times": ["r²SCAN relaxation in VASP (64 atoms): 852 s on 16 vCPUs (AMD EPYC).", "r²SCAN force constants in VASP, 2 runs (64 atoms): 2,590 to 6,056 s each on 16 vCPUs (AMD EPYC, Intel Xeon).", "the change in the force constants, and the supercell's stability, 4 runs: 1 to 2 s each on 4 vCPUs (AMD EPYC, Intel Xeon).", "r²SCAN relaxation in VASP, 2 runs (176 atoms): 512 to 1,778 s each on 32 vCPUs (Intel Xeon).", "r²SCAN force constants in VASP, 9 runs (176 atoms): 2,291 to 3,787 s each on 32 vCPUs (AMD EPYC, Intel Xeon).", "the T-matrix, and the Boltzmann equation in phono3py, 3 runs: 205 to 394 s each on 16 vCPUs (AMD EPYC, Intel Xeon).", "the scattering's phase shifts, for any resonances, 3 runs: 66 to 94 s each on 16 vCPUs (AMD EPYC).", "HSE06 relaxation in VASP (64 atoms): 1,463 s on 16 vCPUs (AMD EPYC).", "HSE06 force constants in VASP, 7 runs (64 atoms): 1,662 to 2,572 s each on 16 vCPUs (AMD EPYC, Intel Xeon).", "PBEsol relaxation in VASP (64 atoms): 212 s on 16 vCPUs (AMD EPYC).", "PBEsol force constants in VASP (64 atoms): 2,625 s on 16 vCPUs (AMD EPYC)."]}